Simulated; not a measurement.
{"formula": "PtOF2", "space_group": "Pca2_1", "property": "lattice thermal conductivity", "of": {"temperature_K": 300}, "method": {"name": "harmonic phonons by finite displacements in r²SCAN+rVV10", "program": "Our DFT code for the forces and phonopy 4.13 for the interpolation, with our own scripts for the force constants and sums", "known_error": "In our tests of r²SCAN, 11 of 136 crystals with a measured structure had an imaginary mode, and in 7 crystals whose lowest mode was at 20i to 73i cm⁻¹, VASP's lay within 9 cm⁻¹ of it."}, "notes": ["Wavevectors q are in the reciprocal axes of the conventional cell.", "The values leave out spin–orbit coupling.", "The remaining notes are on the crystal's structure and ground state.", "With spin–orbit coupling a gap in r²SCAN+rVV10 is usually too narrow, so it needn't be nearer the real one than the gap without."], "caution": "The crystal's structure or ground state is in some doubt; see the notes after the results.", "structure": {"cell": {"a": 4.895, "b": 7.478, "c": 4.938}, "sites": [["Pt", "4a", 0.007, 0.1625, 0], ["O", "4a", 0.1461, 0.0721, 0.3508], ["F", "4a", 0.1541, 0.3816, 0.1218], ["F", "4a", 0.1644, 0.7339, 0.1675]], "relaxed_in": "r²SCAN+rVV10", "starting_structure": "a calculated one from the Open Quantum Materials Database"}, "values": {"conductivity_W_per_m_K": null}, "ground_state": {"method": "r²SCAN+rVV10", "program": "our DFT code", "energy_above_hull_meV_per_atom": 40, "magnetic_order": "none"}, "notes_on_the_results": {"notes": ["No conductivity was calculated, since the Boltzmann equation needs every phonon to be real.", "There are imaginary modes at 1 of the 8 wavevectors that were calculated. The lowest calculated mode is 10i cm⁻¹ at q = (0, 1/2, 0). It has 78% of its kinetic energy on Pt and 15% on F, and moves the atoms mostly along c. So the crystal would probably distort at 0 K, unless zero-point motion prevents it. Heat can make such a structure stable, which harmonic phonons can't show.", "The remaining notes are on the crystal's structure and ground state.", "In our tests on compounds of Rh, Ir, Pd, Pt or Au with oxygen or a halogen, so narrow a gap in r²SCAN+rVV10 was typically 45 to 65% narrower than HSE06's, which may itself be too wide."]}, "run_times": {"this_property": ["Our DFT code, r²SCAN+rVV10 single point (16 atoms, 192 k-points): 38 s on 4 vCPUs (Intel Xeon).", "Our DFT code, r²SCAN+rVV10 single point, 108 runs: from 8 s (16 atoms, 192 k-points) to 90 s (32 atoms, 96 k-points) on 16 vCPUs, summing to 59 min.", "Our DFT code, r²SCAN DFPT permittivity and Born charges with their ground state (16 atoms, 150 k-points, further k-points of its own for the field's response): 37 s on 16 vCPUs (Intel Xeon).", "phonopy, phonon spectrum and thermal properties from given force constants (16 atoms): 4 s on 4 vCPUs (AMD EPYC).", "phonopy, phonon density of states from given force constants (16 atoms): 2 s on 4 vCPUs (AMD EPYC).", "Together these used 16 vCPU-hours."]}}